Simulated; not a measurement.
{"formula": "Tm3O4Cl", "space_group": "Cmcm", "property": "refractive index and optical absorption", "method": {"name": "r²SCAN by independent particles, moved to HSE06's gap, without excitons, local fields, phonons or spin–orbit coupling", "program": "our DFT code", "known_error": "We have no test with 4f electrons held in the core, and in our tests on 54 other crystals with direct gaps over 1.2 eV, it missed the refractive index measured below the gap by 3% on average."}, "notes": ["The 4f electrons of Tm are held in the core, so every transition from or to them is missing, and the real crystal can absorb light below these onsets.", "The remaining notes are on the crystal's structure and ground state.", "Tm is calculated as trivalent, with its 4f electrons held in the core, so their moment and levels are left out. Its PAW file is pslibrary's, regenerated with an added f projector that was set by agreement with VASP.", "Tm's empty 4f level may really lie below the conduction band, and narrow the gap.", "The gap in r²SCAN is usually too narrow, unless a real 4f level lies inside it."], "structure": {"cell": {"a": 3.952, "b": 11.377, "c": 11.369}, "sites": [["Tm", "4c", 0, 0.3762, 0.25], ["Tm", "8f", 0, 0.3192, 0.6017], ["O", "4c", 0, 0.5615, 0.25], ["O", "4c", 0, 0.8033, 0.25], ["O", "8f", 0, 0.2674, 0.0889], ["Cl", "4a", 0, 0, 0]], "relaxed_in": "r²SCAN", "starting_structure": "a calculated one from the Open Quantum Materials Database"}, "values": {"refractive_index_at_long_wavelengths": 1.86, "electronic_permittivity": 3.46, "refractive_index_at_589_nm": 1.89, "refractive_index_at_589_nm_by_polarisation": {"along a": 1.89, "along b": 1.88, "along c": 1.89}, "birefringence_at_long_wavelengths": 0.015, "birefringence_at_589_nm": 0.016, "abbe_number": 49, "onset_of_direct_absorption_at_1_per_μm_eV": 6.19, "onset_above_band_gap_eV": 0.46, "onset_of_direct_absorption_at_10_per_μm_eV": 6.86, "direct_absorption_at_589_nm_per_μm": 0, "efficiency_of_an_ideal_solar_cell_0.5_μm_thick_by_direct_absorption_percent": 0.0}, "ground_state": {"method": "r²SCAN", "program": "our DFT code", "energy_above_hull_meV_per_atom": 22, "magnetic_order_without_4f_moments": "none"}, "notes_on_the_results": {"notes": ["Every transition is moved up by 0.87 eV, which makes the least direct gap 5.74 eV, as in HSE06. That is also its band gap.", "The transition across r²SCAN's least direct gap, at Γ, is weak: its Kane energy 2|p|²/m is 0.06 eV, as a mean over polarisations (0.18 along a, 0.00 along b and 0.00 along c). The first transition at that point whose mean Kane energy is 1 eV or more lies 0.40 eV higher.", "Direct absorption that is under 1 per μm, but can still matter in a thick piece, begins at the least direct gap of 5.74 eV.", "Some polarisation reaches 1 per μm at 6.13 eV, and at 6.50 eV all of them do, a spread of 0.37 eV. By axis, it is first reached at 6.46 eV along a, 6.50 eV along b and 6.13 eV along c.", "Up to 13 eV, the mean ε₂, smoothed by 0.1 eV, has a peak of 6.1 at 10.1 eV.", "The onsets share the error of HSE06's gap. In our tests on crystals other than halides to which it gave 4 to 6 eV, HSE06 missed 14 measured band gaps by 0.4 eV on average, nearly always too narrow, and 28 edges of absorption by as much, either way."]}, "run_times": {"this_property": ["Our DFT code, HSE06 single point with band energies (16 atoms, 24 k-points, bands at 2 k-points): 63 s on 16 vCPUs (Intel Xeon).", "Our DFT code, r²SCAN single point with independent-particle optics (16 atoms, 80 k-points, 40-point k-mesh for the optics, 147 bands, k·p interpolation between the k-points): 98 s on 4 vCPUs (Intel Xeon).", "Our DFT code, r²SCAN single point with independent-particle optics (16 atoms, 80 k-points, 1 k-point for the optics, 63 empty bands): 38 s on 4 vCPUs (Intel Xeon).", "Together these used 26 vCPU-minutes."]}}